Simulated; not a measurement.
{"formula": "Ca2MgWO6", "space_group": "P2_1/c", "property": "barrier to an ion's migration", "of": {"ion": "O", "charge": -2, "mechanism": "vacancy", "path": "the easiest"}, "method": {"name": "r²SCAN in a supercell, on paths from nudged elastic bands in the learned potential PET-MAD", "program": "The DFT code, with UPET 0.3.1 and ASE 3.30 for the paths", "known_error": "For doubly charged ions in crystals without moments we have compared only four barriers with measurements, which plain r²SCAN missed by 0.1 to 0.3 eV, three of them too low."}, "notes": ["The barrier is the least energy, above the lowest form of one isolated vacancy, at which the hops that were found join into an endless path. The energy to make the vacancy, its binding to other defects, and zero-point motion are left out.", "The supercell has 80 atoms and repeats every 10.8 Å, with the crystal's lattice held. The vacancy is made by removing O²⁻, against a uniform background charge, so no polaron goes with it.", "The potential's own figures and the size corrections come from structures that the learned potential PET-MAD relaxed and DFT didn't. The potential was trained on r²SCAN, and has no notion of charge.", "Each energy has its own size correction, for the strain between the defect and its periodic copies, which the potential finds in a cell of 320 atoms. By a sum over point charges, the charge's interaction with its copies makes the barrier too high by about 0.5 eV divided by the static permittivity, which wasn't calculated.", "An element's sites are numbered in the order in which the structure lists them.", "The search follows a limited number of forms and hops, and can miss a lower path.", "Fixed settings of the search for hops, unless a run says otherwise: BFGS relaxes the defect's forms to 0.015 eV/Å or for 150 steps, whichever comes first. Each hop is first relaxed halfway along, in up to 5 of the roomiest ways past the atoms in between. Only hops that may bear on a barrier, and a few more, get a band, by one of those ways. Another way gets one only if its middle lies below that band's top, so a lower way can be missed. A band starts with 5 to 9 images between its ends, and has springs of 1 eV/Å² and the improved tangent. FIRE moves it to 0.3 eV/Å or for 25 steps, and then, with its top image climbing and looser limits for the others, to 0.04 eV/Å or for 80 steps. A band that passes a resting place is split there. A top image that hasn't settled is then moved on its own, by BFGS. A hop is given up if its ends relax to other places, if over 0.12 eV/Å is left on its top image, or if an atom jumps over 2.2 Å between images. In a larger cell BFGS relaxes each form and saddle to 0.01 eV/Å or for 110 steps, with a saddle kept from moving along its unstable mode, or along its band if none is found. It counts as lost there if its fastest atom's distance to one of its 4 nearest neighbours changes by over 0.3 Å. Any band still running 120 minutes into the search is stopped, and so is any relaxation at 180 minutes.", "Fixed settings of the denser bands in PET-MAD: up to 12 hops that still have no saddle, and may decide the easiest path or the barrier that was asked for, get such bands from two starts, and keep the lower. Those have 7 to 35 images between their ends, whatever number the run has set, and springs of 5 eV/Å². FIRE moves them whole for up to 250 steps, and only then do their top images climb, by BFGS. They are given up 220 minutes into the search, and in this potential the search's other two limits on time are 180 minutes longer than usual.", "Fixed settings of DFT's correction of a hop: it takes up to 10 quasi-Newton steps, which start from the potential's force constants and move no atom over 0.2 Å. They end once the next is predicted to change the energy by under 0.02 eV, or 0.06 after the last that is allowed, and that change is added. A saddle whose first forces reach 0.15 eV/Å (rms) is also tested by a step off it, if any step is left.", "The values leave out spin–orbit coupling.", "The remaining notes are on the crystal's structure and ground state.", "In a wide-gap oxide of Ti, V, Nb, Ta, Mo or W, the gap in r²SCAN is typically 0 to 15% below the measured edge of absorption, by our tests."], "values": {"barrier_eV": 1.36, "path_crosses_the_crystal": "in the (1 0 −2) plane", "hops_calculated_in_DFT": [{"between": "O2 and O3", "length_Å": 2.89, "saddle_above_the_lowest_form_eV": 1.36}, {"between": "O3 and O1", "length_Å": 2.88, "saddle_above_the_lowest_form_eV": 1.48}, {"between": "O2 and O1", "length_Å": 2.94, "saddle_above_the_lowest_form_eV": 1.54}, {"between": "O2 and O1", "length_Å": 2.95, "saddle_above_the_lowest_form_eV": 1.56}], "energy_above_the_lowest_form_eV": {"O2": 0.0, "O3": 0.07, "O1": 0.09}, "neighbours_of_the_moving_ion": {"at_the_limiting_saddle": "1 Mg at 1.89 Å and 2 Ca at 2.18 Å", "nearest_other_atom_there": "O at 2.64 Å", "nearest_Mg_there_had_they_not_moved": "1.78 Å", "nearest_Mg_when_it_is_on_its_lattice_site": "1 at 2.06 Å"}, "size_correction_in_the_barrier_eV": -0.02, "by_the_learned_potential_alone": {"barrier_eV": 1.4, "energies_along_the_limiting_hop_without_size_correction_eV": [0.0, 0.21, 0.87, 1.43, 1.04, 0.23, 0.07], "limiting_hop_bows_by_Å": 0.3}}, "structure": {"cell": {"a": 5.402, "b": 5.556, "c": 9.396, "beta": 124.95}, "sites": [["Ca", "4e", 0.2362, 0.0509, 0.7478], ["Mg", "2a", 0, 0, 0], ["W", "2d", 0.5, 0, 0.5], ["O", "4e", 0.17, 0.1953, 0.4563], ["O", "4e", 0.2589, 0.7162, 0.4509], ["O", "4e", 0.3483, 0.0276, 0.2595]], "relaxed_in": "r²SCAN", "starting_structure": "a measured one from the Crystallography Open Database"}, "ground_state": {"method": "r²SCAN", "program": "dft", "energy_above_hull_meV_per_atom": 0, "magnetic_order": "none"}, "notes_on_the_results": {"notes": ["As the potential relaxes it, without DFT, the vacancy is lowest at O2. It is 0.07 eV higher at O3 and 0.10 eV higher at O1.", "The path also needs 1 other kind of hop, with a lower saddle, which this calculation left to the potential. The path that was followed crosses the crystal along [201]. With other hops, which only the potential followed here and puts no higher than the limiting one, a path crosses the crystal in the (1 0 −2) plane.", "On the potential's vacancy and saddle, r²SCAN found forces of 0.20 eV/Å (rms). Relaxing them in r²SCAN moved atoms by up to 0.05 Å. That took 1 step for the vacancy and 1 step for the saddle.", "Of 24 candidate hops, the potential has a finished band for 16. The search dropped 1 of the 24 beforehand, for lying over about 8 eV halfway or for sliding to another resting place. With no correction for the cell's size, it has the limiting hop's top at 1.43 eV. The lowest hops that this calculation left to the potential are one from O2 to O1, of 2.73 Å, with its top at 0.30 eV; one from O2 to O3, of 2.73 Å, at 0.34 eV; one from O2 to O3, of 2.70 Å, at 0.35 eV. Those with no finished band include one from O3 to O3, of 3.84 Å, whose roughly relaxed middle lies at 2.21 eV.", "Joining hops into one network in all three directions takes 1.48 eV, by a calculation that rests partly on structures which only the potential relaxed.", "In the supercell the potential has 1.43 eV for the saddle that limits its own easiest path, and on the same structures, with no atom moved, a second potential, PET-OMat, has 1.70 eV."]}, "run_times": {"this_property": ["The learned potential PET-MAD, relaxations and nudged elastic bands for a vacancy's hops, then single points of the smaller cell in PET-OMat (79 atoms, at least 16 paths, minima and saddles relaxed again with 319 atoms): 35 min on 16 vCPUs (AMD EPYC).", "The learned potential PET-MAD, finite-difference Hessian to precondition DFT's steps, 7 runs (79 atoms): 90 s to 1.8 min each on 4 vCPUs (AMD EPYC), summing to 11 min.", "r²SCAN single point, 18 runs (79 atoms, 1 k-point, charged cell): 19 to 29 s each on 4 vCPUs (AMD EPYC), summing to 7.1 min.", "Together these used 11 vCPU-hours."]}}